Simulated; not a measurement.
{"formula": "LaIr2Ge2", "space_group": "I4/mmm", "property": "relaxed structure and formation energy", "method": {"name": "r²SCAN", "program": "our DFT code", "known_error": "On alloys and other crystals with few anions or none in our tests, it missed measured formation enthalpies by 0.05 eV per atom and volumes by 1.5% on average. Its competing phases and elements may have used any of our builds. Put on one zero, their energies agreed within 0.13 meV per atom in nine of ten, but about one magnetic run in fifty ended in another state."}, "notes": ["A learned potential took the relaxation's first steps, and DFT finished it. No distortion of lower symmetry was looked for, except any that an order of spins or orbitals brings, so the crystal may be unstable against one.", "The values with spin–orbit coupling rest on a further run, with no atom moved. All the others leave it out. In our tests on six compounds, our DFT code and VASP differed by 0.01 eV per atom on average in the coupling's effect on the formation energy.", "The hull is built from a list of measured and predicted phases of these elements, in the same method. Most of those were relaxed by a learned potential and then loosely by DFT, which in a few left the potential's cell as it was.", "In our tests the cohesive energies of 22 transition metals missed by 0.4 eV per atom on average, and a compound carries its elements' errors in proportion.", "The states at the Fermi level are averaged over about 0.1 eV.", "The formation energy is relative to double hcp La, fcc Ir and diamond Ge."], "structure": {"cell": {"a": 4.197, "c": 10.633}, "sites": [["La", "2a", 0, 0, 0], ["Ir", "4d", 0, 0.5, 0.25], ["Ge", "4e", 0, 0, 0.3729]], "relaxed_in": "r²SCAN", "before_relaxation": {"source": "a calculated one from the Alexandria database", "space_group": "I4/mmm", "cell": {"a": 4.221, "c": 10.667}, "sites": [["La", "2a", 0, 0, 0], ["Ir", "4d", 0, 0.5, 0.25], ["Ge", "4e", 0, 0, 0.3745]]}}, "values": {"formation_energy_eV_per_atom": -0.859, "energy_above_hull_meV_per_atom": 10, "cohesive_energy_eV_per_atom": 6.05, "band_gap_eV": 0.0, "states_at_fermi_level_per_eV_per_atom": 0.31, "unenhanced_sommerfeld_coefficient_mJ_per_K2_per_mol_of_atoms": 0.73, "density_g_per_cm3": 11.86, "volume_Å3_per_atom": 18.73, "magnetic_order": "none", "formation_energy_with_spin_orbit_eV_per_atom": -0.843, "band_gap_with_spin_orbit_eV": 0.0, "states_at_fermi_level_with_spin_orbit_per_eV_per_atom": 0.31, "dimensions_of_bonding": 3, "is_polar": false, "nearest_neighbours_Å": {"Ir–Ge": 2.47, "La–Ge": 3.26}, "neighbours": {"La": "8 Ge at 3.26 Å and 8 Ir at 3.39 Å", "Ir": "4 Ge at 2.47 Å, 4 Ir at 2.97 Å and 4 La at 3.39 Å", "Ge": "4 Ir at 2.47 Å, 1 Ge at 2.70 Å and 4 La at 3.26 Å"}, "lowest_mixture_of_other_formulas": [{"formula": "La2Ir3Ge5", "space_group": "Ibam", "share_of_atoms": 0.5, "formation_energy_eV_per_atom": -0.833, "structure_is_from": "the Materials Project"}, {"formula": "LaIr3Ge2", "space_group": "P6/mmm", "share_of_atoms": 0.3, "formation_energy_eV_per_atom": -0.724, "structure_is_from": "the Materials Project"}, {"formula": "LaIr2Ge", "space_group": "I4_1/amd", "share_of_atoms": 0.2, "formation_energy_eV_per_atom": -0.871, "structure_is_by_analogy": true}], "energy_above_that_mixture_meV_per_atom": -51}, "measured": ["Measured on Ge2Ir2La (P4/nmm): band gap 0 eV (a metal, no gap)."], "notes_on_the_results": {"notes": ["The crystal lies 10 meV per atom above another structure of this formula, one from the Materials Project in space group P4/nmm. That structure has a formation energy of −0.869 eV per atom and 18.7 Å³ per atom, and is listed with 10 atoms in its primitive cell. On its own mesh of k-points, that structure's gap is zero in r²SCAN. The Materials Project or the COD lists a sample in that space group.", "The relaxed crystal is itself among the listed phases, one built by analogy with a form of LaRh₂Ge₂.", "No lower state came from starting with parallel or opposed spins."]}, "run_times": {"relaxation_and_ground_state": ["The learned potential PET-MAD, first guess at the structure, which DFT may not use (5 atoms): 12 s on 4 vCPUs (AMD EPYC).", "Our DFT code, r²SCAN single point, 10 runs: from 6 s (5 atoms, 392 k-points, light settings) to 16 s (10 atoms, 200 k-points, spin-polarised, light settings) on 4 vCPUs (AMD EPYC), summing to 97 s.", "Our DFT code, r²SCAN single point (10 atoms, 288 k-points, spin-polarised, light settings): 12 s on 16 vCPUs (AMD EPYC).", "Our DFT code, r²SCAN relaxation (5 atoms, 400 k-points, 5 steps): 13 s on 4 vCPUs (AMD EPYC).", "Our DFT code, r²SCAN single point with band energies (5 atoms, 512 k-points, bands at 210 k-points): 17 s on 4 vCPUs (AMD EPYC).", "Our DFT code, r²SCAN single point with density of states (5 atoms, 243 k-points, 1,944-point k-mesh for the density of states): 10 s on 4 vCPUs (AMD EPYC).", "Our DFT code, r²SCAN+SOC single point with density of states (5 atoms, 243 k-points, 1,944-point k-mesh for the density of states): 14 s on 16 vCPUs (AMD EPYC).", "Together these used 17 vCPU-minutes."]}}